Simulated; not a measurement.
{"formula": "MgRh2P2", "space_group": "I4/mmm", "property": "Bader charges", "method": {"name": "r²SCAN, with Bader's analysis of the density", "program": "our DFT code", "known_error": "In our tests on over 100 crystals, our DFT code's and VASP's mean charges of an element differed by 0.01 e in the median, and by about 0.3 e at most, in perchlorates, where our DFT code's match a calculation with all the electrons."}, "notes": ["A Bader charge is not an oxidation state: in a salt it's usually smaller, and in an alloy it also counts how the atoms share the space.", "Our own script averages the atoms' charges, and gives any maximum of the density on a bond between two like atoms of a non-metal or metalloid to those atoms.", "Electrons between the atoms, as in an electride, count as an atom's unless the density has a maximum there."], "structure": {"cell": {"a": 4.006, "c": 9.21}, "sites": [["Mg", "2a", 0, 0, 0], ["Rh", "4d", 0, 0.5, 0.25], ["P", "4e", 0, 0, 0.3842]], "relaxed_in": "r²SCAN", "starting_structure": "a calculated one from the Alexandria database"}, "values": {"mean_charges_e": {"Mg": 1.67, "Rh": -0.46, "P": -0.37}, "mean_basin_volumes_Å3": {"Mg": 6.1, "Rh": 17.7, "P": 16.2}}, "ground_state": {"method": "r²SCAN", "program": "our DFT code", "energy_above_hull_meV_per_atom": 76, "magnetic_order": "none"}, "run_times": {"this_property": ["Our DFT code, r²SCAN single point with Bader charges (5 atoms, 1,152 k-points): 12 s on 4 vCPUs (AMD EPYC)."]}}